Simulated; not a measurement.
{"formula": "SrCa3N2I2", "space_group": "P3m1", "property": "electric field gradients and quadrupole couplings", "method": {"name": "r²SCAN", "program": "dft", "known_error": "In our tests on 74 crystals, 83 quadrupole couplings of various elements lay typically 10% from the measured ones, and within 25% four times in five, though small ones can be far off."}, "notes": ["The gradients are for atoms at rest. Vzz is the tensor's principal value of largest size. A coupling is the size of eQVzz/h, for the isotope's tabulated quadrupole moment Q (Stone, IAEA, INDC(NDS)-0833, 2021). A site's number counts its element's sites in the structure's order.", "Spin–orbit coupling is left out, which can move the gradients at and beside I. In our tests it moved some heavy elements' by next to nothing, and Bi's in Bi₂Se₃ by over half.", "The remaining notes are on the crystal's structure and ground state.", "The gap in r²SCAN is typically 20 to 30% too narrow, by our tests."], "structure": {"cell": {"a": 3.855, "c": 14.779}, "sites": [["Sr", "1a", 0, 0, 0], ["Ca", "1a", 0, 0, 0.3405], ["Ca", "1b", "1/3", "2/3", 0.5007], ["Ca", "1b", "1/3", "2/3", 0.8287], ["N", "1c", "2/3", "1/3", 0.4204], ["N", "1c", "2/3", "1/3", 0.9087], ["I", "1a", 0, 0, 0.6645], ["I", "1b", "1/3", "2/3", 0.1767]], "relaxed_in": "r²SCAN", "starting_structure": "a calculated one from the Open Quantum Materials Database"}, "values": {"sites": {"Sr": {"Vzz_1e21_V_per_m2": 1.99, "asymmetry": 0.0, "isotope": "87Sr", "quadrupole_coupling_size_MHz": 14.6, "highest_NQR_line_MHz": 2.44}, "Ca1": {"Vzz_1e21_V_per_m2": 2.23, "asymmetry": 0.0, "isotope": "43Ca", "quadrupole_coupling_size_MHz": 2.2, "highest_NQR_line_MHz": 0.471}, "Ca2": {"Vzz_1e21_V_per_m2": 2.18, "asymmetry": 0.0, "isotope": "43Ca", "quadrupole_coupling_size_MHz": 2.15, "highest_NQR_line_MHz": 0.461}, "Ca3": {"Vzz_1e21_V_per_m2": 2.32, "asymmetry": 0.0, "isotope": "43Ca", "quadrupole_coupling_size_MHz": 2.29, "highest_NQR_line_MHz": 0.491}, "N1": {"Vzz_1e21_V_per_m2": 0.65, "asymmetry": 0.0, "isotope": "14N", "quadrupole_coupling_size_MHz": 0.321, "highest_NQR_line_MHz": 0.241}, "N2": {"Vzz_1e21_V_per_m2": 0.97, "asymmetry": 0.0, "isotope": "14N", "quadrupole_coupling_size_MHz": 0.481, "highest_NQR_line_MHz": 0.361}, "I1": {"Vzz_1e21_V_per_m2": 21.2, "asymmetry": 0.0, "Vzz_axis": "along c", "isotope": "127I", "quadrupole_coupling_size_MHz": 353, "highest_NQR_line_MHz": 106}, "I2": {"Vzz_1e21_V_per_m2": 22.7, "asymmetry": 0.0, "Vzz_axis": "along c", "isotope": "127I", "quadrupole_coupling_size_MHz": 377, "highest_NQR_line_MHz": 113}}}, "ground_state": {"method": "r²SCAN", "program": "dft", "energy_above_hull_meV_per_atom": 10, "magnetic_order": "none"}, "notes_on_the_results": {"notes": ["By Löwdin's projections, I1's p orbital along the axis of Vzz holds 1.73 electrons, and the two across it 1.83 each on average; I2's p orbital along the axis of Vzz holds 1.71 electrons, and the two across it 1.82 each on average. These counts move charge from anions to cations, so they compare only between sites with like neighbours, and to about 0.03 electron. In our tests an imbalance of under 0.2 electron followed the gradient poorly."]}, "run_times": {"this_property": ["r²SCAN single point with electric field gradients (8 atoms, 225 k-points): 18 s on 4 vCPUs (Intel Xeon).", "r²SCAN single point (8 atoms, 225 k-points): 12 s on 4 vCPUs (AMD EPYC).", "Together these used 2.0 vCPU-minutes."]}}